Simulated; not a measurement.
{"formula": "SrAg2SnSeS3", "space_group": "P1", "property": "phonon spectrum", "method": {"name": "harmonic phonons by finite displacements in r²SCAN+rVV10", "program": "The DFT code for the forces and phonopy 4.13 for the interpolation, with our own scripts for the force constants and sums", "known_error": "In our tests of r²SCAN on insulators without moments, the highest optical frequency at Γ, without any longitudinal shift, was typically 1.3% from the measured one (91 crystals) and the entropy at 298 K 1.2% (62), with nine in ten within about 6 and 4%, but one soft polar mode was 30% too low."}, "notes": ["The force constants are from frozen waves at 8 distinct wavevectors, on a superlattice that is at least 12 Å across.", "The LO–TO splitting is from Born charges and ε∞ found by perturbation theory with r²SCAN.", "The optical frequencies at Γ are without the shift of the longitudinal modes.", "The sums over the modes are given whether or not the crystal survives to each temperature, and leave out anharmonicity and thermal expansion.", "An instability between the calculated wavevectors could be missed, as could a weak one to a uniform strain.", "The Debye temperature is that of a Debye spectrum with the same mean frequency, and can lie far from the usual one, which rests on the sound waves.", "The dispersion's lines are in the reciprocal axes of the conventional cell, and run from Γ up to the wave that doubles the primitive cell. A point with * is interpolated, which is least sure for the lowest branches, and can make a real mode imaginary. At ζ = 0 the longitudinal modes have their shift for that direction.", "Wavevectors q are in the reciprocal axes of the conventional cell.", "The values leave out spin–orbit coupling.", "The remaining notes are on the crystal's structure and ground state.", "r²SCAN+rVV10 puts Cu's and Ag's filled d levels too high, so such a compound's gap is typically 0.6 to 1.1 eV too narrow, and can close."], "values": {"has_imaginary_modes": false, "highest_frequency_cm-1": 370, "optical_frequencies_at_gamma_cm-1": [47, 49, 54, 62, 69, 72, 87, 101, 114, 120, 132, 137, 161, 167, 215, 228, 251, 261, 336, 351, 352], "highest_longitudinal_frequency_at_gamma_cm-1": 370, "frequencies_at_zone_boundary_cm-1": {"q = (0, 1/2, 0)": [30, 46, 48, 51, 55, 64, 67, 71, 77, 89, 100, 103, 122, 132, 141, 166, 173, 218, 233, 254, 265, 339, 352, 354], "q = (1/2, 0, 1/2)": [30, 44, 48, 54, 61, 63, 66, 72, 78, 88, 97, 111, 115, 131, 142, 164, 171, 210, 228, 252, 271, 341, 352, 357], "q = (1/2, 1/2, 0)": [33, 37, 42, 46, 52, 60, 67, 75, 82, 89, 95, 108, 122, 130, 137, 171, 174, 203, 239, 248, 264, 341, 352, 355], "q = (1/2, 1/2, 1/2)": [33, 37, 40, 58, 64, 69, 70, 72, 77, 83, 102, 114, 119, 126, 134, 154, 175, 214, 237, 259, 272, 344, 352, 355], "q = (0, 1/2, 1/2)": [34, 43, 49, 50, 61, 62, 71, 76, 79, 81, 95, 105, 113, 129, 143, 166, 170, 212, 240, 242, 269, 342, 352, 355], "q = (1/2, 0, 0)": [35, 43, 47, 52, 57, 65, 71, 73, 80, 85, 94, 99, 122, 127, 142, 171, 176, 208, 243, 252, 265, 338, 352, 355], "q = (0, 0, 1/2)": [37, 40, 44, 49, 54, 62, 69, 78, 86, 91, 91, 109, 119, 125, 147, 160, 171, 215, 244, 250, 261, 339, 350, 354]}, "dispersion_cm-1": {"(ζ, 0, 0)": {"ζ = 0": [0, 0, 0, 47, 49, 54, 65, 69, 72, 87, 105, 114, 120, 136, 139, 167, 178, 215, 235, 252, 269, 339, 351, 361], "ζ = 1/8*": [14, 16, 30, 46, 51, 57, 65, 69, 74, 86, 104, 111, 122, 135, 140, 167, 177, 212, 237, 254, 268, 339, 351, 360], "ζ = 1/4*": [26, 30, 45, 49, 58, 61, 66, 70, 77, 82, 100, 105, 122, 131, 140, 168, 176, 209, 240, 254, 267, 338, 352, 358], "ζ = 3/8*": [33, 38, 48, 51, 61, 64, 68, 73, 78, 84, 93, 101, 122, 128, 141, 171, 175, 208, 242, 253, 266, 338, 352, 356], "ζ = 1/2": [35, 43, 47, 52, 57, 65, 71, 73, 80, 85, 94, 99, 122, 127, 142, 171, 176, 208, 243, 252, 265, 338, 352, 355]}, "(0, ζ, 0)": {"ζ = 0": [0, 0, 0, 47, 51, 54, 62, 69, 78, 93, 102, 115, 120, 133, 143, 167, 179, 216, 236, 253, 264, 340, 351, 359], "ζ = 1/8*": [12, 13, 26, 45, 52, 56, 62, 68, 79, 91, 101, 113, 122, 133, 142, 167, 178, 216, 236, 252, 264, 339, 351, 358], "ζ = 1/4*": [23, 26, 41, 47, 55, 59, 66, 68, 79, 85, 100, 109, 124, 134, 141, 167, 176, 217, 235, 252, 265, 339, 351, 357], "ζ = 3/8*": [29, 38, 46, 50, 55, 62, 68, 76, 78, 81, 100, 105, 123, 133, 141, 166, 173, 218, 234, 253, 265, 339, 351, 355], "ζ = 1/2": [30, 46, 48, 51, 55, 64, 67, 71, 77, 89, 100, 103, 122, 132, 141, 166, 173, 218, 233, 254, 265, 339, 352, 354]}, "(0, 0, ζ)": {"ζ = 0": [0, 0, 0, 47, 50, 54, 63, 69, 76, 91, 102, 114, 125, 136, 140, 162, 167, 215, 238, 261, 265, 338, 352, 359], "ζ = 1/8*": [14, 17, 31, 45, 54, 56, 63, 69, 77, 88, 99, 115, 123, 133, 142, 162, 168, 216, 236, 260, 264, 338, 352, 359], "ζ = 1/4*": [27, 31, 43, 52, 57, 62, 65, 72, 78, 82, 94, 115, 119, 129, 145, 162, 170, 216, 237, 258, 262, 339, 352, 357], "ζ = 3/8*": [36, 39, 46, 49, 54, 63, 69, 76, 84, 85, 92, 110, 119, 126, 146, 161, 171, 215, 242, 253, 261, 339, 351, 355], "ζ = 1/2": [37, 40, 44, 49, 54, 62, 69, 78, 86, 91, 91, 109, 119, 125, 147, 160, 171, 215, 244, 250, 261, 339, 350, 354]}}, "density_of_states": {"bin_width_cm-1": 20, "percent_of_modes": [0, 7, 13, 15, 10, 7, 7, 4, 8, 0, 4, 3, 5, 4, 0, 0, 2, 10, 0]}, "mean_frequency_cm-1": 147, "mean_frequency_by_element_cm-1": {"Ag": 77, "Sr": 83, "Sn": 146, "Se": 137, "S": 219}, "debye_temperature_of_the_mean_frequency_K": 283, "widest_gap_cm-1": 64, "branch_groups": [{"branches": 17, "range_cm-1": [0, 194], "kinetic_energy_percent": {"Ag": 33, "S": 23, "Sr": 18, "Se": 13, "Sn": 13}}, {"branches": 1, "range_cm-1": [203, 218], "kinetic_energy_percent": {"S": 76, "Se": 13}}, {"branches": 3, "range_cm-1": [228, 272], "kinetic_energy_percent": {"S": 59, "Se": 19, "Ag": 12}}, {"branches": 1, "range_cm-1": [336, 344], "kinetic_energy_percent": {"S": 91}}, {"branches": 2, "range_cm-1": [350, 370], "kinetic_energy_percent": {"S": 79, "Sn": 20}}], "zero_point_energy_meV_per_atom": 27.4, "vibrational_free_energy_meV_per_atom": {"50 K": 26, "100 K": 19, "200 K": -6, "298 K": -43, "600 K": -199, "1000 K": -465}, "vibrational_entropy_J_per_K_mol_atoms": {"50 K": 7.6, "100 K": 17.5, "200 K": 31.3, "298 K": 40.4, "600 K": 57.3, "1000 K": 69.9}, "isochoric_heat_capacity_J_per_K_mol_atoms": {"50 K": 10.9, "100 K": 17.3, "200 K": 22.1, "298 K": 23.5, "600 K": 24.6, "1000 K": 24.8}, "isochoric_specific_heat_at_298_K_J_per_g_K": 0.315, "mean_on_site_force_constant_N_per_m": {"Ag": 58, "Sr": 41, "Sn": 229, "Se": 109, "S": 109}, "rms_displacement_along_one_axis_at_298_K_Å": {"Ag": 0.164, "Sr": 0.14, "Sn": 0.112, "Se": 0.125, "S": 0.127}, "rms_displacement_along_one_axis_at_0_K_Å": {"Ag": 0.053, "Sr": 0.052, "Sn": 0.04, "Se": 0.047, "S": 0.058}, "rms_displacement_by_axis_at_298_K_Å": {"Ag": {"a": 0.162, "b": 0.165, "c": 0.169}, "Sr": {"a": 0.143, "b": 0.142, "c": 0.13}, "Sn": {"a": 0.112, "b": 0.111, "c": 0.11}, "Se": {"a": 0.136, "b": 0.12, "c": 0.129}, "S": {"a": 0.124, "b": 0.129, "c": 0.123}}}, "structure": {"cell": {"a": 6.285, "b": 6.317, "c": 6.347, "alpha": 111.69, "beta": 113.09, "gamma": 103.3}, "sites": [["Ag", "1a", 0, 0, 0], ["Ag", "1a", 0.3934, 0.3636, -0.0029], ["Sr", "1a", 0.193, 0.6754, 0.5077], ["Sn", "1a", 0.6808, 0.1618, 0.4901], ["Se", "1a", 0.0678, 0.551, 0.9087], ["S", "1a", 0.3046, 0.1856, 0.489], ["S", "1a", 0.6654, 0.1482, 0.1009], ["S", "1a", 0.7125, 0.7953, 0.5051]], "relaxed_in": "r²SCAN+rVV10", "starting_structure": "a calculated one from the Open Quantum Materials Database"}, "ground_state": {"method": "r²SCAN+rVV10", "program": "dft", "energy_above_hull_meV_per_atom": 29, "magnetic_order": "none"}, "notes_on_the_results": {"notes": ["The zone's boundary is listed only where a wave doubles the cell. The softest mode there has 86% of its kinetic energy on Ag. Ag moves furthest."]}, "run_times": {"this_property": ["r²SCAN+rVV10 single point, 226 runs: from 11 s (8 atoms, 384 k-points) to 76 s (16 atoms, 192 k-points) on 16 vCPUs, summing to 2.1 h.", "r²SCAN DFPT permittivity and Born charges with their ground state (8 atoms, 5×5×5 k-mesh, further k-points of its own for the field's response): 54 s on 16 vCPUs (AMD EPYC).", "phonopy, phonon spectrum and thermal properties from given force constants (8 atoms): 4 s on 4 vCPUs (AMD EPYC).", "phonopy, phonon density of states from given force constants (8 atoms): 2 s on 4 vCPUs (AMD EPYC).", "phonopy, phonon dispersion from given force constants (8 atoms): 2 s on 4 vCPUs (AMD EPYC).", "Together these used 34 vCPU-hours."]}}